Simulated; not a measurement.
{"formula": "PdAl", "space_group": "P2_13", "property": "surface energy and work function", "of": {"face": "(1 1 1)", "terminations": ["Pd, with 3 Al at 0.81 Å beneath it as cut", "Al, with 3 Pd at 0.90 Å beneath it as cut"]}, "method": {"name": "r²SCAN on a slab", "program": "our DFT code", "known_error": "In our r²SCAN tests, work functions were 0.2 eV too low on average and up to 0.7 (37 faces of 16 crystals), and five elements' mean surface energies within 21% of measurement; compounds' are untested."}, "notes": ["The surface stress is rough: in our test on one face of a metal, it went from 0.8 to 1.9 N/m with the mesh and the thickness.", "The cut breaks 29.3 Pd–Al (2.58 to 2.65 Å), 14.6 Al–Al (3.01 Å) and 14.6 Pd–Pd (3.00 Å) bonds per nm², for the two new faces together.", "The slab's two sides differ, so its energy and stress are their means, and any pair of numbers is in the order of the terminations.", "The slab is bare and stoichiometric. A learned potential (PET-OMat) chose its cut and starting positions, from which r²SCAN relaxed it, with its middle held. A reconstruction may have been missed, and no other thickness was tried."], "caution": "The crystal's structure or ground state is in some doubt; see the notes after the results.", "structure": {"cell": {"a": 4.865}, "sites": [["Pd", "4a", 0.1023, 0.1023, 0.1023], ["Al", "4a", 0.4056, 0.4056, 0.4056]], "relaxed_in": "r²SCAN", "starting_structure": "a calculated one from the Materials Project", "slab": {"atoms": 32, "thickness_A": 11.2, "surface_cell": {"a": 6.88, "b": 6.88, "gamma": 60.0}}}, "values": {"mean_surface_energy_J_per_m2": 1.84, "work_function_eV": [4.53, 4.52], "mean_tensile_surface_stress_averaged_over_directions_N_per_m": 1.2, "outer_atoms_move_out_from_slab_middle_A": [{"Pd": -0.19}, {"Al": -0.21}]}, "ground_state": {"method": "r²SCAN", "program": "our DFT code", "energy_above_hull_meV_per_atom": 0, "magnetic_order": "none"}, "notes_on_the_results": {"notes": ["Another cut of this face gives 1.83 J/m², as the mean of its two sides.", "The remaining notes are on the crystal's structure and ground state.", "Only estimates put some other structures of this formula higher, so one may still be lower. They rest partly on a stored DFT result in VASP's r²SCAN+rVV10, shifted by a fit to the scale of our DFT code's r²SCAN, and partly on a structure that a learned potential relaxed, and DFT didn't."]}, "run_times": {"this_property": ["The learned potential PET-OMat, screening and relaxations of candidate slabs, 3 runs (at most 112 atoms): from 38 s (1 face) to 1.8 min (8 faces) on 16 vCPUs, summing to 3.3 min.", "Our DFT code, r²SCAN relaxation in a fixed cell, 5 runs (cell with vacuum): from 2.0 min (24 atoms, 48 k-points, 4 steps) to 16 min (64 atoms, 24 k-points, 4 steps) on 16 vCPUs, summing to 24 min.", "Our DFT code, r²SCAN single point, 6 runs: from 41 s (32 atoms, 64 k-points, cell with vacuum) to 5.0 min (64 atoms, 40 k-points, cell with vacuum) on 16 vCPUs (AMD EPYC), summing to 10 min.", "Our DFT code, r²SCAN single point, 3 runs (8 atoms): from 59 s (1,536 k-points) to 1.8 min (1,824 k-points) on 4 vCPUs (Intel Xeon), summing to 4.2 min.", "Together these used 10 vCPU-hours.", "These runs were for 5 cuts of its faces together."]}}